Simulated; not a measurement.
{"material": "Fm-3m Al(111) on Pmmn Ag₃Sn(100)", "family": "joints between two conductors", "design": {"substrate": "Ag3Sn", "film": "Al", "fit": 1}, "method": "One abrupt interface between two stoichiometric slabs in vacuum, at 0 K, with the film strained to the substrate. Indices are on the axes of each space group's standard setting. Each crystal was relaxed beforehand in r²SCAN+rVV10 in VASP. The learned potential PET-MAD ranked its faces and endings, and with D3 chose the arrangement, and but for magnetic metals and some other magnets set the film's thinning and inner displacements and each slab's far face, which DFT holds as they are. r²SCAN+rVV10 in our DFT code (PAW, 480 eV, dipole correction) relaxed up to 6 Å on each side of the interface, and the same atoms of each slab alone, for up to three pairs of endings. The values are those of the pair with the highest work of separation less the cost of its two cuts, which is the potential's less what the bare slabs gain in DFT.", "check_against_measurements": {"summary": "The works were compared with published values for 30 pairs. The 6 pairs of solid elements, whose values rest on estimated surface energies, were 0.27 J/m² off (root mean square), but the 24 of a metal on a carbide, nitride or boride, mostly measured as liquid drops and then raised by 28% (the median by which the solid metals' calculated surface energies exceed their liquids' measured surface tensions), were 1.3 J/m² too high on average, and their differences hardly beat predicting none (1.15 against 1.26 J/m²). The work functions of 41 faces, nearly all of elements, were 0.31 eV off, and 0.11 eV too low on average. Works between other compounds, and the distance, are unchecked. About a fifth of the library was added after this comparison: most of its magnets, ordered alloys and semimetals, every crystal of over 24 atoms, and those with Pr, Nd or a noble gas.", "properties": {"work of separation": {"bar": "missed, with an error in a change of 1.18 J/m², against a bar of 0.45 and 1.44 for predicting no change", "least_change_taken_as_resolved": "1.45 J/m²"}, "contact potential": {"bar": "missed, with an error in a change of 0.41 eV, against a bar of 0.30 and 0.82 for predicting no change", "least_change_taken_as_resolved": "0.45 eV"}}}, "warnings": ["Nothing tests how far the two crystals would react in time, or whether this interface could be grown. Other faces, endings or oxygen contents can give very different values."], "substrate": {"formula": "Ag3Sn", "space_group": "Pmmn", "lattice_lengths_A": [4.764, 6.022, 5.165], "face": "(100)", "cells_in_the_ending": 1, "outer_planes_before_relaxing": "Ag₃Sn, Ag₃Sn at 2.4 Å", "on_the_relaxed_bare_face": "each element's outermost atom lies at a depth of 0.0 Å for Sn and 0.2 Å for Ag", "bare_work_function_eV": 4.57}, "film": {"formula": "Al", "space_group": "Fm-3m", "lattice_lengths_A": [3.978, 3.978, 3.978], "face": "(111)", "cells_in_the_ending": 1, "outer_planes_before_relaxing": "Al, Al at 2.3 Å", "note": "The lattice lengths are the unstrained crystal's, and the bare levels the strained film's.", "bare_work_function_eV": 4.03}, "fit": "19 cells of Al(111) on 4 of Ag₃Sn(100), with [2-53] along [01-2], in 124.4 Å² and 194 atoms; the film is strained by −1.8% and −2.7% in the plane and +1.9% along its normal", "values": {"work_of_separation_J_per_m2": 1.6, "shortest_distance_across_A": 2.67, "contact_potential_eV": -0.54}, "standard_errors": {}, "definitions": {"work_of_separation_J_per_m2": "The energy to part the interface into two relaxed slabs, with the film still strained.", "shortest_distance_across_A": "The shortest distance between an atom of the substrate and one of the film.", "contact_potential_eV": "The film's work function less the substrate's, on the bare faces that join."}, "search": ["the learned potential PET-MAD, with D3's dispersion, relaxed 32 placings, and has a work of separation of 1.95 J/m² for this one", "Ag₃Sn ends, before relaxing and in one cell of its face, in Ag₃Sn, Ag₃Sn at 2.4 Å"], "other_endings": [], "bonding": "shortest distance across 2.67 Å (Al–Ag, the film's atom first); contacts within 1.17 times their covalent radii and 0.7 Å of both atoms' shortest: Al–Ag 20.9 per nm² at 2.67–3.10 Å, Al–Sn 4.8 per nm² at 2.76–3.03 Å", "structure": {"cell_A": [[10.33, 6.022, 0.0], [-10.33, 6.022, 0.0], [0.0, 0.0, 38.4]], "symbols": "Ag Ag Ag Sn Ag Ag Ag Sn Ag Ag Ag Sn Ag Ag Ag Sn Ag Ag Ag Sn Ag Ag Ag Sn Ag Ag Ag Sn Ag Ag Ag Sn Ag Ag Ag Sn Ag Ag Ag Sn Ag Ag Ag Sn Ag Ag Ag Sn Ag Ag Ag Sn Ag Ag Ag Sn Ag Ag Ag Sn Ag Ag Ag Sn Ag Ag Ag Sn Ag Ag Ag Sn Ag Ag Ag Sn Ag Ag Ag Sn Al Al Al Al Al Al Al Al Al Al Al Al Al Al Al Al Al Al Al Al Al Al Al Al Al Al Al Al Al Al Al Al Al Al Al Al Al Al Al Al Al Al Al Al Al Al Al Al Al Al Al Al Al Al Al Al Al Al Al Al Al Al Al Al Al Al Al Al Al Al Al Al Al Al Al Al Al Al Al Al Al Al Al Al Al Al Al Al Al Al Al Al Al Al Al Al Al Al Al Al Al Al Al Al Al Al Al Al Al Al Al Al Al Al", "substrate_atoms": 80, "positions_from_the_learned_potential_A": [[-4.26, 9.03, 7.47], [-1.72, 10.56, 7.48], [-1.72, 7.51, 7.48], [-4.27, 6.02, 7.23], [-0.85, 6.02, 9.83], [6.87, 4.56, 9.82], [-3.45, 7.48, 9.82], [-0.89, 9.03, 9.84], [-4.27, 9.03, 12.23], [-1.74, 10.54, 12.23], [-1.74, 7.53, 12.23], [-4.3, 6.02, 12.23], [-0.94, 6.0, 14.64], [6.89, 4.5, 14.59], [-3.42, 7.53, 14.62], [-0.86, 8.99, 14.63], [-4.26, 9.07, 17.04], [-1.73, 10.45, 16.98], [-1.7, 7.54, 17.11], [-4.34, 6.03, 16.93], [0.9, 3.01, 7.47], [3.45, 4.54, 7.48], [-6.88, 7.51, 7.48], [-9.43, 6.02, 7.23], [-6.02, 6.02, 9.83], [1.71, 4.56, 9.82], [1.71, 1.46, 9.82], [4.27, 3.01, 9.84], [0.89, 3.01, 12.23], [3.42, 4.52, 12.23], [-6.91, 7.53, 12.23], [-9.46, 6.02, 12.23], [-6.1, 6.03, 14.61], [1.72, 4.5, 14.61], [1.72, 1.51, 14.61], [4.3, 3.0, 14.62], [0.78, 2.98, 17.04], [3.39, 4.42, 17.05], [-6.94, 7.61, 17.06], [-9.51, 5.98, 16.92], [0.9, 9.03, 7.47], [-6.88, 4.54, 7.48], [3.45, 7.51, 7.48], [0.9, 6.02, 7.23], [4.31, 6.02, 9.83], [1.71, 10.58, 9.82], [1.71, 7.48, 9.82], [4.27, 9.03, 9.84], [0.89, 9.03, 12.23], [-6.91, 4.52, 12.23], [3.42, 7.53, 12.23], [0.87, 6.02, 12.23], [4.26, 5.98, 14.62], [1.72, 10.51, 14.59], [1.77, 7.52, 14.61], [4.27, 9.03, 14.64], [0.97, 9.0, 17.09], [-6.97, 4.57, 17.04], [3.52, 7.41, 17.07], [0.88, 6.04, 16.92], [-4.26, 3.01, 7.47], [-1.72, 4.54, 7.48], [-1.72, 1.49, 7.48], [6.06, 6.02, 7.23], [9.48, 6.02, 9.83], [-3.46, 4.56, 9.82], [6.88, 7.48, 9.82], [-0.89, 3.01, 9.84], [-4.27, 3.01, 12.23], [-1.74, 4.52, 12.23], [-1.74, 1.51, 12.23], [6.03, 6.02, 12.23], [9.39, 6.02, 14.6], [-3.46, 4.5, 14.62], [6.89, 7.57, 14.59], [-0.88, 3.03, 14.62], [-4.43, 3.06, 17.1], [-1.83, 4.5, 17.1], [-1.75, 1.59, 17.0], [6.12, 6.09, 16.92], [2.76, 9.52, 31.17], [4.02, 8.56, 28.81], [2.57, 7.93, 26.48], [2.75, 9.51, 24.13], [4.03, 8.56, 21.77], [2.51, 7.94, 19.46], [9.28, 6.35, 31.17], [0.22, 11.42, 28.81], [-1.23, 10.78, 26.48], [9.28, 6.34, 24.13], [0.22, 11.41, 21.82], [-1.22, 10.78, 19.55], [-8.66, 6.03, 31.17], [-7.4, 5.08, 28.81], [1.48, 10.46, 26.48], [-8.66, 6.02, 24.13], [-7.4, 5.06, 21.81], [1.49, 10.45, 19.42], [-5.94, 5.72, 31.17], [-4.68, 4.76, 28.81], [-6.13, 4.12, 26.48], [-5.95, 5.71, 24.13], [-4.67, 4.74, 21.83], [-6.07, 4.1, 19.48], [-4.86, 3.18, 31.17], [-3.59, 2.22, 28.81], [5.29, 7.61, 26.48], [-4.86, 3.17, 24.13], [-3.6, 2.21, 21.8], [5.27, 7.6, 19.4], [-2.14, 2.87, 31.17], [-0.87, 1.91, 28.81], [8.01, 7.29, 26.48], [-2.14, 2.86, 24.13], [-0.88, 1.91, 21.81], [7.98, 7.25, 19.55], [0.58, 2.55, 31.17], [1.85, 1.59, 28.81], [0.4, 0.95, 26.48], [0.58, 2.54, 24.13], [1.84, 1.58, 21.78], [0.38, 0.97, 19.49], [3.3, 2.23, 31.17], [-5.77, 7.3, 28.81], [-7.21, 6.66, 26.48], [3.3, 2.22, 24.13], [-5.78, 7.3, 21.83], [-7.22, 6.59, 19.49], [-4.31, 7.94, 31.17], [-3.05, 6.98, 28.81], [-4.5, 6.34, 26.48], [-4.31, 7.93, 24.13], [-3.03, 6.98, 21.81], [-4.5, 6.34, 19.65], [-1.59, 7.62, 31.17], [-0.33, 6.66, 28.81], [-1.78, 6.02, 26.48], [-1.6, 7.61, 24.13], [-0.34, 6.66, 21.82], [-1.79, 6.01, 19.43], [-3.22, 5.4, 31.17], [-1.96, 4.44, 28.81], [-3.41, 3.81, 26.48], [-3.23, 5.39, 24.13], [-1.95, 4.43, 21.79], [-3.37, 3.8, 19.44], [-0.51, 5.08, 31.17], [0.76, 4.13, 28.81], [-0.69, 3.49, 26.48], [-0.51, 5.07, 24.13], [0.76, 4.09, 21.82], [-0.67, 3.46, 19.36], [2.21, 4.77, 31.17], [3.48, 3.81, 28.81], [2.03, 3.17, 26.48], [2.21, 4.76, 24.13], [3.48, 3.79, 21.77], [2.06, 3.17, 19.38], [4.93, 4.45, 31.17], [-4.13, 9.51, 28.81], [4.75, 2.86, 26.48], [4.93, 4.44, 24.13], [-4.14, 9.49, 21.79], [4.72, 2.82, 19.35], [-2.68, 10.15, 31.17], [-1.42, 9.2, 28.81], [-2.86, 8.56, 26.48], [-2.68, 10.14, 24.13], [-1.42, 9.18, 21.77], [-2.88, 8.56, 19.36], [0.04, 9.84, 31.17], [1.3, 8.88, 28.81], [-0.15, 8.24, 26.48], [0.03, 9.83, 24.13], [1.3, 8.87, 21.8], [-0.18, 8.22, 19.42], [1.12, 7.3, 31.17], [2.39, 6.34, 28.81], [0.94, 5.71, 26.48], [1.12, 7.29, 24.13], [2.4, 6.34, 21.83], [0.93, 5.68, 19.64], [3.84, 6.99, 31.17], [5.11, 6.03, 28.81], [3.66, 5.39, 26.48], [3.84, 6.98, 24.13], [5.1, 6.02, 21.79], [3.64, 5.43, 19.48], [6.56, 6.67, 31.17], [7.83, 5.71, 28.81], [6.38, 5.07, 26.48], [6.56, 6.66, 24.13], [7.82, 5.69, 21.83], [6.36, 5.02, 19.5]], "relaxed_positions_A": [[-4.26, 9.03, 7.47], [-1.72, 10.56, 7.48], [-1.72, 7.51, 7.48], [-4.27, 6.02, 7.23], [-0.85, 6.02, 9.83], [6.87, 4.56, 9.82], [-3.45, 7.48, 9.82], [-0.89, 9.03, 9.84], [-4.27, 9.03, 12.23], [-1.74, 10.54, 12.23], [-1.74, 7.53, 12.23], [-4.3, 6.02, 12.23], [-0.93, 6.01, 14.64], [6.9, 4.51, 14.59], [-3.4, 7.52, 14.63], [-0.84, 9.01, 14.6], [-4.26, 9.04, 17.02], [-1.74, 10.46, 16.97], [-1.69, 7.54, 17.09], [-4.33, 6.0, 16.93], [0.9, 3.01, 7.47], [3.45, 4.54, 7.48], [-6.88, 7.51, 7.48], [-9.43, 6.02, 7.23], [-6.02, 6.02, 9.83], [1.71, 4.56, 9.82], [1.71, 1.46, 9.82], [4.27, 3.01, 9.84], [0.89, 3.01, 12.23], [3.42, 4.52, 12.23], [-6.91, 7.53, 12.23], [-9.46, 6.02, 12.23], [-6.1, 6.04, 14.62], [1.74, 4.51, 14.62], [1.73, 1.5, 14.62], [4.32, 3.0, 14.59], [0.8, 2.98, 17.04], [3.42, 4.43, 17.03], [-6.92, 7.62, 17.04], [-9.51, 5.97, 16.93], [0.9, 9.03, 7.47], [-6.88, 4.54, 7.48], [3.45, 7.51, 7.48], [0.9, 6.02, 7.23], [4.31, 6.02, 9.83], [1.71, 10.58, 9.82], [1.71, 7.48, 9.82], [4.27, 9.03, 9.84], [0.89, 9.03, 12.23], [-6.91, 4.52, 12.23], [3.42, 7.53, 12.23], [0.87, 6.02, 12.23], [4.26, 5.99, 14.63], [1.73, 10.52, 14.6], [1.78, 7.52, 14.62], [4.3, 9.04, 14.61], [0.97, 9.0, 17.1], [-6.96, 4.57, 17.02], [3.5, 7.43, 17.06], [0.87, 6.04, 16.93], [-4.26, 3.01, 7.47], [-1.72, 4.54, 7.48], [-1.72, 1.49, 7.48], [6.06, 6.02, 7.23], [9.48, 6.02, 9.83], [-3.46, 4.56, 9.82], [6.88, 7.48, 9.82], [-0.89, 3.01, 9.84], [-4.27, 3.01, 12.23], [-1.74, 4.52, 12.23], [-1.74, 1.51, 12.23], [6.03, 6.02, 12.23], [9.4, 6.02, 14.61], [-3.43, 4.5, 14.62], [6.9, 7.55, 14.6], [-0.85, 3.04, 14.59], [-4.41, 3.05, 17.1], [-1.8, 4.51, 17.07], [-1.75, 1.59, 16.98], [6.09, 6.08, 16.93], [2.76, 9.52, 31.25], [4.03, 8.56, 28.89], [2.58, 7.93, 26.55], [2.76, 9.51, 24.21], [4.02, 8.55, 21.84], [2.54, 7.94, 19.5], [9.29, 6.35, 31.25], [0.22, 11.42, 28.89], [-1.23, 10.78, 26.55], [9.29, 6.34, 24.21], [0.22, 11.4, 21.88], [-1.23, 10.79, 19.58], [-8.65, 6.04, 31.25], [-7.39, 5.08, 28.89], [1.49, 10.46, 26.55], [-8.66, 6.03, 24.21], [-7.4, 5.06, 21.88], [1.5, 10.46, 19.45], [-5.94, 5.72, 31.25], [-4.67, 4.76, 28.89], [-6.12, 4.12, 26.55], [-5.94, 5.71, 24.21], [-4.67, 4.73, 21.89], [-6.08, 4.11, 19.5], [-4.85, 3.18, 31.25], [-3.58, 2.23, 28.89], [5.3, 7.61, 26.55], [-4.85, 3.17, 24.21], [-3.6, 2.21, 21.86], [5.28, 7.6, 19.42], [-2.13, 2.87, 31.25], [-0.86, 1.91, 28.89], [8.02, 7.29, 26.55], [-2.13, 2.86, 24.21], [-0.87, 1.9, 21.87], [8.0, 7.27, 19.58], [0.59, 2.55, 31.25], [1.85, 1.59, 28.89], [0.41, 0.96, 26.55], [0.59, 2.54, 24.21], [1.84, 1.58, 21.85], [0.4, 0.96, 19.54], [3.31, 2.23, 31.25], [-5.76, 7.3, 28.89], [-7.21, 6.66, 26.55], [3.31, 2.22, 24.21], [-5.77, 7.28, 21.89], [-7.2, 6.62, 19.52], [-4.3, 7.94, 31.25], [-3.04, 6.98, 28.89], [-4.49, 6.34, 26.55], [-4.31, 7.93, 24.21], [-3.04, 6.97, 21.87], [-4.49, 6.34, 19.67], [-1.59, 7.62, 31.25], [-0.32, 6.66, 28.89], [-1.77, 6.03, 26.55], [-1.59, 7.61, 24.21], [-0.34, 6.64, 21.88], [-1.78, 6.02, 19.45], [-3.22, 5.4, 31.25], [-1.95, 4.44, 28.89], [-3.4, 3.81, 26.55], [-3.22, 5.39, 24.21], [-1.95, 4.42, 21.86], [-3.37, 3.8, 19.48], [-0.5, 5.09, 31.25], [0.77, 4.13, 28.89], [-0.68, 3.49, 26.55], [-0.5, 5.08, 24.21], [0.76, 4.09, 21.88], [-0.67, 3.46, 19.37], [2.22, 4.77, 31.25], [3.49, 3.81, 28.89], [2.04, 3.17, 26.55], [2.22, 4.76, 24.21], [3.48, 3.78, 21.83], [2.06, 3.17, 19.41], [4.94, 4.45, 31.25], [-4.13, 9.52, 28.89], [4.75, 2.86, 26.55], [4.94, 4.44, 24.21], [-4.14, 9.49, 21.86], [4.73, 2.84, 19.37], [-2.67, 10.16, 31.25], [-1.41, 9.2, 28.89], [-2.86, 8.56, 26.55], [-2.68, 10.15, 24.21], [-1.42, 9.17, 21.83], [-2.87, 8.57, 19.38], [0.05, 9.84, 31.25], [1.31, 8.88, 28.89], [-0.14, 8.24, 26.55], [0.04, 9.83, 24.21], [1.3, 8.87, 21.87], [-0.17, 8.23, 19.44], [1.13, 7.3, 31.25], [2.4, 6.35, 28.89], [0.95, 5.71, 26.55], [1.13, 7.29, 24.21], [2.39, 6.33, 21.9], [0.94, 5.69, 19.67], [3.85, 6.99, 31.25], [5.12, 6.03, 28.89], [3.67, 5.39, 26.55], [3.85, 6.98, 24.21], [5.1, 6.01, 21.86], [3.65, 5.42, 19.51], [6.57, 6.67, 31.25], [7.83, 5.71, 28.89], [6.39, 5.08, 26.55], [6.57, 6.66, 24.21], [7.82, 5.69, 21.9], [6.38, 5.05, 19.55]], "largest_force_eV_per_A": 0.014}, "run_times": ["structure search with the learned potential PET-MAD and D3 (194 atoms): 164 s on 16 vCPUs (AMD EPYC).", "r²SCAN+rVV10 relaxation of a slab in our DFT code, 3 runs (80 to 194 atoms): 43 to 469 s each on 16 vCPUs (AMD EPYC, Intel Xeon).", "r²SCAN+rVV10 single point of a slab in our DFT code (194 atoms): 196 s on 60 vCPUs (AMD EPYC).", "r²SCAN+rVV10 single point of a slab in our DFT code, 2 runs (80 to 114 atoms): 161 to 225 s each on 16 vCPUs (AMD EPYC)."]}